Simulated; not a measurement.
{"formula": "Rh2CuZn6", "space_group": "C2/m", "property": "plasma frequency and Fermi velocity", "method": {"name": "r²SCAN", "program": "The DFT code and BoltzTraP2 26.3.1", "known_error": "In our tests on 28 metals, its plasma frequencies missed the measured ones by 13% in the median and were mostly too high, most of all in the magnets Fe and FeSn, at 1.7 and 2.6 times the measured."}, "notes": ["BoltzTraP2 interpolated the bands from 1334 irreducible k-points. The sums over the Fermi surface are at 300 K, without spin–orbit coupling. The plasma frequency is Drude's, unscreened. All electrons are taken to have one mean free path λ, which isn't calculated. Correlations that make electrons heavier are left out."], "values": {"plasma_frequency_eV": 5.55, "rms_fermi_velocity_1e5_m_per_s": 6.85, "resistivity_times_mean_free_path_1e-16_ohm_m2": 11.4, "lowest_plasma_frequency_eV": 4.83, "highest_plasma_frequency_eV": 6.06, "resistivity_times_mean_free_path_along_best_axis_1e-16_ohm_m2": 9.59, "resistivity_times_mean_free_path_along_worst_axis_1e-16_ohm_m2": 14.2}, "structure": {"cell": {"a": 11.279, "b": 3.695, "c": 6.146, "beta": 109.16}, "sites": [["Rh", "4i", 0.4373, 0, 0.6661], ["Cu", "2a", 0, 0, 0], ["Zn", "4i", 0.105, 0, 0.6641], ["Zn", "4i", 0.2209, 0, 0.3274], ["Zn", "4i", 0.3437, 0, 0.0041]], "relaxed_in": "r²SCAN", "starting_structure": "a calculated one from the Alexandria database"}, "ground_state": {"method": "r²SCAN", "program": "dft", "energy_above_hull_meV_per_atom": 95, "magnetic_order": "none"}, "notes_on_the_results": {"notes": ["The plasma frequency is 6.06 eV along b, 5.69 at 3° from the normal to the bc plane and 4.83 at 3° from c, with a root mean square of 5.55. On their own k-mesh, these sums have 0.34 states per eV and atom at the Fermi level.", "The resistivity times λ is 9.59 × 10⁻¹⁶ Ω m² along b, 11.3 at 4° from the normal to the bc plane and 14.2 at 4° from c, with a harmonic mean of 11.4."]}, "run_times": {"this_property": ["r²SCAN single point with band energies, 5 runs (9 atoms, 432 k-points): from 12 s (bands at 180 k-points) to 22 s (bands at 1,334 k-points) on 16 vCPUs (AMD EPYC), summing to 80 s.", "BoltzTraP2, band interpolation and Boltzmann transport, 3 runs (9 atoms, 6 bands): from 8 s (180 irreducible k-points) to 13 s (1,334 irreducible k-points) on 4 vCPUs (AMD EPYC), summing to 29 s.", "Together these used 23 vCPU-minutes."]}}